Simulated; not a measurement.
{"formula": "YAuZn2Al", "space_group": "Imm2", "property": "Bader charges", "method": {"name": "r²SCAN, with Bader's analysis of the density", "program": "our DFT code", "known_error": "In our tests on over 100 crystals, our DFT code's and VASP's mean charges of an element differed by 0.01 e in the median, and by about 0.3 e at most, in perchlorates, where our DFT code's match a calculation with all the electrons."}, "notes": ["Sites are numbered by element in the order of the structure's list, and are given only where an element's atoms differ by 0.05 e or more.", "A Bader charge is not an oxidation state: in a salt it's usually smaller, and in an alloy it also counts how the atoms share the space.", "Our own script averages the atoms' charges, and gives any maximum of the density on a bond between two like atoms of a non-metal or metalloid to those atoms.", "Electrons between the atoms, as in an electride, count as an atom's unless the density has a maximum there.", "The values leave out spin–orbit coupling."], "structure": {"cell": {"a": 4.087, "b": 4.087, "c": 11.209}, "sites": [["Y", "2a", 0, 0, 0], ["Au", "2a", 0, 0, 0.3846], ["Zn", "2a", 0, 0, 0.6089], ["Zn", "2b", 0, 0.5, 0.2373], ["Al", "2b", 0, 0.5, 0.7454]], "relaxed_in": "r²SCAN", "starting_structure": "a calculated one from the Alexandria database"}, "values": {"mean_charges_e": {"Y": 1.78, "Au": -2.01, "Zn": -0.53, "Al": 1.28}, "charges_of_unlike_sites_e": {"Zn1": -0.96, "Zn2": -0.09}, "mean_basin_volumes_Å3": {"Y": 16.3, "Au": 29.6, "Zn": 18.3, "Al": 11.1}}, "ground_state": {"method": "r²SCAN", "program": "our DFT code", "energy_above_hull_meV_per_atom": 39, "magnetic_order": "none"}, "run_times": {"this_property": ["Our DFT code, r²SCAN single point with Bader charges (5 atoms, 864 k-points): 26 s on 4 vCPUs (AMD EPYC)."]}}